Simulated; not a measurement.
{"formula": "NbRh4Pt4", "space_group": "I4/mmm", "property": "relaxed structure and formation energy", "method": {"name": "r²SCAN", "program": "dft", "known_error": "On alloys and other crystals with few anions or none in our tests, it missed measured formation enthalpies by 0.05 eV per atom and volumes by 1.5% on average. Its competing phases and elements may have used any of our builds. Put on one zero, their energies agreed within 0.13 meV per atom in nine of ten, but about one magnetic run in fifty ended in another state."}, "notes": ["A learned potential took the relaxation's first steps, and DFT finished it. No distortion of lower symmetry was looked for, except any that an order of spins or orbitals brings, so the crystal may be unstable against one.", "The values with spin–orbit coupling rest on a further run, with no atom moved. All the others leave it out.", "The hull is built from a list of measured and predicted phases of these elements, in the same method. Most of those were relaxed by a learned potential and then loosely by DFT, which in a few left the potential's cell as it was.", "In our tests the cohesive energies of 22 transition metals missed by 0.4 eV per atom on average, and a compound carries its elements' errors in proportion.", "The states at the Fermi level are averaged over about 0.1 eV.", "The formation energy is relative to bcc Nb, fcc Rh and fcc Pt."], "values": {"formation_energy_eV_per_atom": -0.379, "energy_above_hull_meV_per_atom": 0, "cohesive_energy_eV_per_atom": 6.04, "band_gap_eV": 0.0, "states_at_fermi_level_per_eV_per_atom": 0.79, "unenhanced_sommerfeld_coefficient_mJ_per_K2_per_mol_of_atoms": 1.87, "density_g_per_cm3": 16.09, "volume_Å3_per_atom": 14.74, "magnetic_order": "none", "formation_energy_with_spin_orbit_eV_per_atom": -0.372, "band_gap_with_spin_orbit_eV": 0.0, "states_at_fermi_level_with_spin_orbit_per_eV_per_atom": 0.79, "dimensions_of_bonding": 3, "is_polar": false, "nearest_neighbours_Å": {"Rh–Rh": 2.68, "Nb–Rh": 2.7, "Nb–Pt": 2.72}, "neighbours": {"Nb": "8 Rh at 2.70 Å and 4 Pt at 2.72 Å [cuboctahedron]", "Rh": "4 Rh (2 at 2.68 and 2 at 2.83 Å), 2 Nb at 2.70 Å and 6 Pt (4 at 2.72 and 2 at 2.81 Å) [cuboctahedron]", "Pt": "1 Nb at 2.72 Å, 6 Rh (4 at 2.72 and 2 at 2.81 Å) and 5 Pt (4 at 2.79 and 1 at 2.85 Å) [cuboctahedron]"}, "shortest_distances_of_other_pairs_Å": {"Nb–Nb": 3.86}, "lowest_mixture_of_other_formulas": [{"formula": "NbRh2Pt6", "space_group": "P4_2/mnm", "share_of_atoms": 0.6, "formation_energy_eV_per_atom": -0.405, "structure_is_from": "Alexandria"}, {"formula": "Rh", "share_of_atoms": 0.222}, {"formula": "NbRh2Pt", "space_group": "P4/mmm", "share_of_atoms": 0.178, "formation_energy_eV_per_atom": -0.649, "structure_is_from": "OQMD"}], "energy_above_that_mixture_meV_per_atom": -21}, "structure": {"cell": {"a": 8.287, "c": 3.863}, "sites": [["Nb", "2a", 0, 0, 0], ["Rh", "8h", 0.3385, 0.3385, 0], ["Pt", "8i", 0.3279, 0, 0]], "relaxed_in": "r²SCAN", "before_relaxation": {"source": "a calculated one, made by putting other elements into a structure from the Materials Project or the Crystallography Open Database and relaxing it with the learned potential PET-OMat", "space_group": "I4/mmm", "cell": {"a": 8.333, "c": 3.905}, "sites": [["Nb", "2a", 0, 0, 0], ["Rh", "8h", 0.3374, 0.3374, 0], ["Pt", "8i", 0.3283, 0, 0]]}}, "notes_on_the_results": {"notes": ["Another structure of this formula, one built by analogy with a form of NbPd₄Pt₄, in space group I4/mmm too but with its atoms arranged differently, lies 11 meV per atom above the crystal.", "No lower state came from starting with parallel or opposed spins."]}, "run_times": {"relaxation_and_ground_state": ["The learned potential PET-MAD, first guess at the structure, which DFT may not use (9 atoms): 11 s on 4 vCPUs (AMD EPYC).", "r²SCAN single point, 12 runs (9 atoms): from 8 s (320 k-points, light settings) to 31 s (320 k-points, spin-polarised, light settings) on 4 vCPUs (AMD EPYC), summing to 3.3 min.", "r²SCAN single point, 6 runs (spin-polarised, light settings): from 8 s (18 atoms, 160 k-points) to 22 s (18 atoms, 180 k-points) on 16 vCPUs (AMD EPYC), summing to 81 s.", "r²SCAN relaxation (9 atoms, 320 k-points, 6 steps): 19 s on 4 vCPUs (AMD EPYC).", "r²SCAN relaxation (9 atoms, 648 k-points, 3 steps): 10 s on 16 vCPUs (AMD EPYC).", "r²SCAN single point with band energies (9 atoms, 320 k-points, bands at 159 k-points): 24 s on 4 vCPUs (AMD EPYC).", "r²SCAN single point with density of states (9 atoms, 192 k-points, 1,536-point k-mesh for the density of states): 21 s on 4 vCPUs (AMD EPYC).", "r²SCAN+SOC single point with density of states (9 atoms, 192 k-points, 1,536-point k-mesh for the density of states): 24 s on 16 vCPUs (AMD EPYC).", "Together these used 49 vCPU-minutes."]}}